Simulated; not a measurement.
{"formula": "Na3Tb2DyTe6", "space_group": "C2/m", "property": "effective masses", "method": {"name": "r²SCAN+rVV10 without spin–orbit coupling or phonons, as the bare bands' conductivity masses, averaged over each edge's carriers at 300 K", "program": "Our DFT code and BoltzTraP2 26.3.1", "known_error": "We have no test with 4f electrons in the core, and in our tests against HSE06 with spin–orbit coupling, r²SCAN's mean masses were 8% off for the electrons of 12 semiconductors and 13% off for the holes of nine, which were mostly too light."}, "notes": ["A carrier's mass is the harmonic mean over directions.", "The distance to the next band is the least at one k-point, among the states within 0.1 eV of the edge.", "Spin–orbit coupling on its heavy atoms can change the masses markedly.", "Real 4f levels, which are left out, can lie within the gap, and then take the place of a band edge.", "Coordinates of k are in the reciprocal axes of the conventional cell.", "The remaining notes are on the crystal's structure and ground state.", "Tb and Dy are calculated as trivalent, with their 4f electrons held in the core, so those moments and levels are left out. Their PAW files are pslibrary's, regenerated with an added f projector that was set by agreement with VASP.", "The gap in r²SCAN+rVV10 is typically 20 to 30% too narrow, by our tests.", "With spin–orbit coupling a gap in r²SCAN+rVV10 is usually too narrow, so it needn't be nearer the real one than the gap without.", "The ground state's values with spin–orbit coupling are our DFT code's without it, plus the changes that VASP finds in r²SCAN, since our DFT code can't add it with our PAW files that hold 4f electrons in the core."], "caution": "The crystal's structure or ground state is in some doubt; see the notes after the results.", "structure": {"cell": {"a": 7.617, "b": 13.19, "c": 7.848, "beta": 108.87}, "sites": [["Na", "2a", 0, 0, 0], ["Na", "4g", 0, 0.333, 0], ["Tb", "4h", 0, 0.1666, 0.5], ["Dy", "2d", 0, 0.5, 0.5], ["Te", "4i", 0.2465, 0, 0.736], ["Te", "8j", 0.2448, 0.3339, 0.7359]], "relaxed_in": "r²SCAN+rVV10", "starting_structure": "a calculated one from the Alexandria database"}, "values": {"electron_mass_mₑ": 0.44, "electron_masses_by_direction_mₑ": {"along b": 0.39, "along a": 0.39, "normal to the ab plane": 0.61}, "electron_density_of_states_mass_mₑ": 1.2, "effective_density_of_conduction_states_at_300_K_per_cm3": 3.4e+19, "conduction_bottom_at": "zone-boundary point k = (0, 1, 0)", "distance_to_the_next_conduction_band_eV": 0.33, "hole_mass_mₑ": 0.52, "hole_masses_by_direction_mₑ": {"along b": 0.37, "along a": 0.37, "normal to the ab plane": 2.3}, "hole_density_of_states_mass_mₑ": 1.0, "effective_density_of_valence_states_at_300_K_per_cm3": 2.6e+19, "valence_top_at": "Γ", "distance_to_the_next_valence_band_eV": 0.0}, "ground_state": {"method": "r²SCAN+rVV10", "program": "our DFT code", "energy_above_hull_meV_per_atom": 0, "magnetic_order_without_4f_moments": "none"}, "notes_on_the_results": {"notes": ["Two bands meet at the valence top, to within 5 meV.", "The remaining notes are on the crystal's structure and ground state.", "The ground state's band edges weren't searched for again with spin–orbit coupling, so its gap with that may be too wide."]}, "run_times": {"this_property": ["Our DFT code, r²SCAN+rVV10 single point with band energies, 6 runs (12 atoms, 3×3×3 k-mesh): from 7 s (bands at 52 k-points) to 32 s (bands at 204 k-points) on 16 vCPUs (Intel Xeon), summing to 2.3 min.", "BoltzTraP2, band interpolation and Boltzmann transport (12 atoms, 6 bands, 768 irreducible k-points): 40 s on 4 vCPUs (AMD EPYC).", "Together these used 39 vCPU-minutes."]}}